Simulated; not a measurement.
{"formula": "Pd4Pt4In", "space_group": "I4/mmm", "property": "orbital make-up of the electronic states", "method": {"name": "r²SCAN, with Löwdin's projections of the states", "program": "our DFT code", "known_error": "In our tests on 61 crystals, our DFT code and VASP agreed within 0.05 eV on a centre and 1 point on a share nine times in ten, but another choice of orbitals often changes a share by 10 to 60% of itself, and typically moves a centre by 0.1 eV, or by 0.3 for an early metal's d and 0.7 for a metal's p."}, "notes": ["Our DFT code projects the states on free atoms' orbitals, made orthogonal by Löwdin's method, and our own script averages over energy, so counts and shares are approximate.", "A shell's centre is the mean energy of the middle 80% of its filled states, over all its element's atoms, and its marks are the means around their 10% and 90% points. Its count includes its share of the bonds, so a formally empty shell has one too.", "Energies are from the Fermi level, and states are counted down to −12 eV, or −17 for In 5s and In 5p. A shell may have gaps between its marks, so its centre is a mean and needn't be a level. Weight in a distant band can pull a mark far out, and the centre too.", "Densities of states are of both spins, and are converged to about 5%, except beside narrow peaks and in dips. Those at the Fermi level are averaged over about 0.1 eV, so beside a steep edge they take in its tail.", "The rest of the states lies in shells that aren't named, such as most elements' outer s, or in no orbital, as between the atoms. Most metals' empty p shells aren't projected on, so their neighbours' counts and shares take in part of that weight.", "These states are calculated without spin–orbit coupling, which would split In 5p and Pt 5d."], "structure": {"cell": {"a": 8.465, "c": 3.888}, "sites": [["Pd", "8h", 0.3328, 0.3328, 0], ["Pt", "8i", 0.3353, 0, 0], ["In", "2a", 0, 0, 0]], "relaxed_in": "r²SCAN", "starting_structure": "a calculated one from the Alexandria database"}, "values": {"filled_shells": {"Pd 4d": {"electrons_per_atom": 9.3, "centre_eV": -2.71, "lower_mark_eV": -5.0, "upper_mark_eV": -0.7}, "Pt 5d": {"electrons_per_atom": 9.0, "centre_eV": -3.03, "lower_mark_eV": -5.4, "upper_mark_eV": -0.6}, "In 5s": {"electrons_per_atom": 1.0, "centre_eV": -6.74, "lower_mark_eV": -8.4, "upper_mark_eV": -2.6}, "In 5p": {"electrons_per_atom": 2.0, "centre_eV": -4.0, "lower_mark_eV": -6.4, "upper_mark_eV": -1.4}}, "states_at_the_fermi_level_per_eV_per_atom": 1.0, "mean_states_per_eV_per_atom_in_ranges_from_the_fermi_level": {"−1.5 to 0 eV": 1.42, "−0.3 to 0 eV": 1.14, "0 to 0.3 eV": 0.77, "0 to 1.5 eV": 0.42}, "shares_at_the_fermi_level_percent": {"Pt 5d": 52, "Pd 4d": 39, "In 5p": 2, "In 5s": 1, "the rest": 6}, "states_at_the_fermi_level_per_eV_per_atom_of_its_element": {"Pd 4d": 0.88, "Pt 5d": 1.18, "In 5s": 0.078, "In 5p": 0.15}}, "ground_state": {"method": "r²SCAN", "program": "our DFT code", "energy_above_hull_meV_per_atom": 1, "magnetic_order": "none"}, "notes_on_the_results": {"notes": ["Within 1.5 eV of the Fermi level the density of states, per eV and atom and averaged over about 0.1 eV, is highest (2.08) at −0.80 eV. Within 1.5 eV of the Fermi level it is lowest (0.23) at the upper end of that range."]}, "run_times": {"this_property": ["Our DFT code, r²SCAN single point with density of states (9 atoms, 10×10×10 k-mesh, 19×19×19 k-mesh for the density of states): 33 s on 16 vCPUs (AMD EPYC)."]}}